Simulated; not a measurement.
{"formula": "CdTe", "space_group": "F-43m", "property": "the elastic constants, and the bulk, shear and Young's moduli, in a hybrid", "method": {"name": "small strains in a hybrid, starting from the crystal as relaxed in r²SCANh", "program": "dft", "run_in": "r²SCANh", "as_run": ["The DFT code strained the relaxed crystal in r²SCANh. Its stresses are corrected for a coarse k-mesh by runs of r²SCAN."], "in_general": "The crystal is strained slightly along each independent direction, in the hybrid that relaxed it and its own magnetic order. Each cell's atoms are relaxed on a coarse k-mesh, and r²SCAN's change of stress on a fine one corrects for that, except in a magnetic or correlated insulator, or where a strain nearly closes r²SCAN's gap. The moduli are Hill's means at 0 K. The DFT code relaxes the crystal and each strained cell's atoms, and gives the stresses. Our own scripts combine them and fit the constants."}, "notes": ["The DFT code strained the relaxed crystal in r²SCANh. Its stresses are corrected for a coarse k-mesh by runs of r²SCAN."], "values": {"bulk_modulus_in_GPa": 41, "shear_modulus_in_GPa": 15, "Young's_modulus_in_GPa": 40}, "structure": {"cell": {"a": 6.554}, "sites": [["Cd", "4a", 0, 0, 0], ["Te", "4c", 0.25, 0.25, 0.25]], "relaxed_in": "r²SCANh", "starting_structure": "a measured one from the Crystallography Open Database"}, "notes_on_the_results": {"notes": ["Elastic constants in GPa (atoms relaxed under strains of about 1%): C₁₁ = 52.5, C₁₂ = 34.8, C₄₄ = 20.9.", "A polycrystal, by Hill's mean: bulk modulus 40.7 GPa, shear modulus 14.8 GPa, Young's modulus 39.6 GPa, Poisson's ratio 0.34.", "Held at the hybrid's lattice and not its own, and with its atoms relaxed, r²SCAN gives a bulk modulus of 40.6 GPa and a shear modulus of 14.0 GPa."]}, "run_times": {"this_calculation": ["r²SCAN relaxation in a fixed cell for the elastic constants, 3 runs (2 atoms, 7×7×7 k-mesh): from 5 s (1 step) to 28 s (3 steps) on 4 vCPUs, summing to 55 s.", "r²SCANh relaxation in a fixed cell for the elastic constants, 2 runs (2 atoms, 4×4×4 k-mesh, 2 steps): 31 s each on 16 vCPUs (AMD EPYC).", "r²SCAN single point for the elastic constants, 4 runs (2 atoms): from 1 s (4×4×4 k-mesh) to 7 s (7×7×7 k-mesh) on 4 vCPUs (AMD EPYC), summing to 18 s.", "Together these used 21 vCPU-minutes."]}}